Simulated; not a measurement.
{"material": "amorphous B₂O₃ on SiGe₃", "family": "amorphous insulators on silicon, germanium and other cubic channels", "design": {"channel": "SiGe3", "host": "B", "guest": null, "share": 0.3, "nitrogen": 0}, "what": "band alignment of amorphous B₂O₃ and SiGe₃(001), as the mean of 10 stacks", "method": "A stack is periodic, with two abrupt interfaces on SiGe₃(001), and has no native oxide, interlayer, hydrogen or fixed charge. The insulator has just enough extra anions to take the electrons of the faces' cut bonds. The channel is an unstrained, ordered cell of eight atoms, and not a random alloy. The insulator was melted and quenched between the faces by the learned potential PET-MAD, with every mass set to 25 u, under restraints that keep the channel whole, its back bonds free of anions, the anions apart and the film unpolarised. Then r²SCAN relaxed it for up to about eight steps at one k-point, with the channel's inner planes held, and lined up the two sides by the potentials at their atoms. The insulator's edges are medians over 6 cells of the glass alone, which PET-MAD quenched and r²SCAN relaxed. They are from PBE0 with 1/ε∞ of exact exchange, in one snapshot of PET-MAD's zero-point and 300 K vibrations. The channel's edges are HSE06's at r²SCAN's lattice, with the valence edge raised as spin–orbit coupling raises r²SCAN's. The code is our DFT code, but for the channel's lattice and spin–orbit shift and the glass's ε∞, which are VASP's. The optical permittivity is from r²SCAN in VASP.", "check_against_measurements": {"summary": "This method failed its check, against internal photoemission from one group on 12 channels and photoemission from seven groups on silicon. Between channels, a change in the insulator's conduction edge over the channel's valence edge was 0.68 eV off (root mean square), where 0.5 was allowed and predicting no change gives 0.70. A change of insulator was 0.69 eV off for electrons, against 0.64, and 0.87 for holes, against 0.92. Without silica, both were about twice as far off as predicting no change. Against internal photoemission, the conduction edges of insulators other than silica lay 0.5 eV too low on silicon, on average, and 0.5 eV too high on germanium. Barriers for holes were 0.7 eV too high on average, and Al₂O₃'s and HfO₂'s on silicon 0.9 to 2.3 eV too high. Nine of the alloy channels weren't compared, SiGe among them. The channel's gap, which the barrier for electrons subtracts, is unchecked, as are the density, the permittivity and the bonds.", "properties": {}}, "caveats": ["The potential feels no long-range field, and it sets where the ions near the interface end up, and so the interface's dipole. Melting eight pairs again in r²SCAN moved their mean barriers by up to 0.7 eV, and the standard errors leave that out.", "A stack has a gap if r²SCAN gives it over 0.3 eV at its one k-point. The others are averaged in, and the mean is unsound if they are the majority.", "By our own rule, a cell is partly crystallised if its cations' strongest Bragg peak is over half a perfect crystal's. Glassy ones have 0.15 to 0.4 of it, and some lie between.", "The hybrid's gaps of these glasses can miss those of real films by about 2 eV either way. Silica's is 9.9 eV against a measured 8.9 (Afanas'ev and Stesmans, 2000)."], "percent_of_stacks_with_a_gap": 80.0, "channel_gap_ev": 0.817, "values": {"electron_barrier_ev": 4.46, "hole_barrier_ev": 5.106, "insulator_gap_ev": 10.384, "density_g_cm3": 1.553, "optical_permittivity": 1.93}, "standard_errors_of_sampling": {"electron_barrier_ev": 0.262, "hole_barrier_ev": 0.29, "insulator_gap_ev": 0.211, "density_g_cm3": 0.052, "optical_permittivity": 0.038}, "standard_deviation_between_stacks_ev": 0.788, "with_the_glass_edges_from": {"r2scan": {"electron_barrier_ev": 3.365, "hole_barrier_ev": 2.418}, "hse06": {"electron_barrier_ev": 3.485, "hole_barrier_ev": 3.323}, "dielectric_dependent_pbe0_at_rest": {"electron_barrier_ev": 4.579, "hole_barrier_ev": 5.519}}, "partly_crystallised_but_counted_with_the_rest": {"stacks": "0 of 10", "cells_of_the_glass": "0 of 6"}, "definitions": "The barrier for holes is the channel's valence edge less the insulator's, and that for electrons is the insulator's conduction edge less the channel's. By our own rule, the glass's valence edge passes over one filled level for every 20 anions, which in oxides usually puts it 0.2 to 0.7 eV under the highest, and with nitrogen can put it further. Its conduction edge passes over up to as many empty levels that are spread over fewer than ten atoms.", "run_times": ["r²SCAN and HSE06 on the channel's crystal in our DFT code (8 atoms): 227 s on 16 vCPUs (AMD EPYC).", "melt, quench and vibrations of the glass with PET-MAD, 6 runs (130 atoms): 1,594 to 1,760 s each on 4 vCPUs (Intel Xeon).", "r²SCAN relaxation of the glass in our DFT code, 6 runs (130 atoms): 505 to 1,236 s each on 16 vCPUs (AMD EPYC, Intel Xeon).", "levels of the glass in our DFT code, once with HSE06 and twice with dielectric-dependent PBE0, 6 runs (130 atoms): 222 to 370 s each on 16 vCPUs (AMD EPYC, Intel Xeon).", "melt and quench of the insulator on the channel with PET-MAD, 10 runs (259 atoms): 633 to 2,211 s each on 16 vCPUs (AMD EPYC, Intel Xeon).", "r²SCAN relaxation of the stack in our DFT code, 10 runs (259 atoms): 213 to 489 s each on 16 vCPUs (AMD EPYC, Intel Xeon)."]}